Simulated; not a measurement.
{"formula": "K4UO5", "space_group": "P-1", "property": "orbital make-up of the electronic states", "method": {"name": "r²SCAN, with Löwdin's projections of the states", "program": "our DFT code", "known_error": "In our tests on 61 crystals, our DFT code and VASP agreed within 0.05 eV on a centre and 1 point on a share nine times in ten, but another choice of orbitals often changes a share by 10 to 60% of itself, and typically moves a centre by 0.1 eV, or by 0.3 for an early metal's d and 0.7 for a metal's p."}, "notes": ["Our DFT code projects the states on free atoms' orbitals, made orthogonal by Löwdin's method, and our own script averages over energy, so counts and shares are approximate.", "A shell's centre is the mean energy of the middle 80% of its filled states, over all its element's atoms, and its marks are the means around their 10% and 90% points. Its count includes its share of the bonds, so a formally empty shell has one too.", "What a shell has below the lowest energy that is counted, as in the 2s bands of N, O and F, is left out, so its count can be short.", "Energies are from the valence-band top, and states are counted down to −12 eV, or −17 for K 3p. A shell may have gaps between its marks, so its centre is a mean and needn't be a level. Weight in a distant band can pull a mark far out, and the centre too.", "In reality the 5f states of U are much changed by spin–orbit coupling and by correlation, which are left out, so their figures are only a rough guide.", "The shares of the highest filled and the lowest empty state are means over any states that are degenerate with them. Those within 0.3 eV can differ, since a flatter band nearby can outweigh that state.", "The rest of the states lies in shells that aren't named, such as most elements' outer s, or in no orbital, as between the atoms. Most metals' empty p shells aren't projected on, so their neighbours' counts and shares take in part of that weight.", "The d shell of U is wide enough to take in part of the neighbours' states, so its weight in the filled states can be too high.", "The remaining notes are on the crystal's structure and ground state.", "Where empty 5f levels set the gap, that in r²SCAN can be far narrower than a hybrid functional's, and we haven't tested it against measurement.", "With spin–orbit coupling a gap in r²SCAN is usually too narrow, so it needn't be nearer the real one than the gap without."], "caution": "The crystal's structure or ground state is in some doubt; see the notes after the results.", "structure": {"cell": {"a": 6.451, "b": 6.474, "c": 9.714, "alpha": 108.86, "beta": 101.41, "gamma": 102.36}, "sites": [["K", "1a", 0, 0, 0], ["K", "1f", 0.5, 0, 0.5], ["K", "2i", 0.0008, 0.1979, 0.4031], ["K", "2i", 0.4813, 0.1963, 0.9034], ["K", "2i", 0.4963, 0.6113, 0.6973], ["U", "2i", 0.0055, 0.5949, 0.1963], ["O", "2i", 0.1814, 0.4305, 0.0352], ["O", "2i", 0.198, 0.2554, 0.6931], ["O", "2i", 0.1984, 0.716, 0.8415], ["O", "2i", 0.2068, 0.9077, 0.2362], ["O", "2i", 0.2113, 0.592, 0.3896]], "relaxed_in": "r²SCAN", "starting_structure": "a calculated one from the Materials Project"}, "values": {"filled_shells": {"K 3p": {"electrons_per_atom": 6.0, "centre_eV": -12.29, "lower_mark_eV": -12.8, "upper_mark_eV": -11.8}, "U 6d": {"electrons_per_atom": 1.7, "centre_eV": -2.53, "lower_mark_eV": -3.0, "upper_mark_eV": -1.7}, "U 5f": {"electrons_per_atom": 2.4, "centre_eV": -1.43, "lower_mark_eV": -2.0, "upper_mark_eV": -0.4}, "O 2p": {"electrons_per_atom": 4.8, "centre_eV": -1.45, "lower_mark_eV": -2.8, "upper_mark_eV": -0.2}}, "shares_within_0.3_eV_of_the_valence_band_top_percent": {"O 2p": 86, "U 5f": 5, "the rest": 9}, "shares_within_0.3_eV_of_the_conduction_band_bottom_percent": {"U 5f": 99, "O 2p": 1, "the rest": 1}, "shares_of_the_highest_filled_state_percent": {"O 2p": 85, "U 5f": 5, "the rest": 10}, "shares_of_the_lowest_empty_state_percent": {"U 5f": 98, "O 2p": 1, "the rest": 1}}, "ground_state": {"method": "r²SCAN", "program": "our DFT code", "energy_above_hull_meV_per_atom": 0, "magnetic_order": "none"}, "notes_on_the_results": {"notes": ["The highest energy at which K 3p holds most of the states is −11.72 eV, and the next band begins 8.60 eV above that.", "The remaining notes are on the crystal's structure and ground state.", "Learned potentials relaxed some other structures of this formula and put them higher, and DFT didn't calculate them, so one may still be lower."]}, "run_times": {"this_property": ["Our DFT code, r²SCAN single point with density of states (20 atoms, 60 k-points, 630-point k-mesh for the density of states): 66 s on 16 vCPUs (AMD EPYC)."]}}